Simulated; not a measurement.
{"material": "amorphous Ta₂O₅ on 3C-SiC", "family": "amorphous insulators on silicon, germanium and other cubic channels", "design": {"channel": "3C-SiC", "host": "Ta", "guest": null, "share": 0.4, "nitrogen": 0}, "what": "one periodic stack of amorphous Ta₂O₅ and 3C-SiC(001), with two interfaces", "formula": "Ta22C60O75Si70", "method": "A stack is periodic, with two abrupt interfaces on 3C-SiC(001), and has no native oxide, interlayer, hydrogen or fixed charge. Both of the channel's faces end in Si. The insulator has just enough extra anions to take the electrons of the faces' cut bonds. The insulator was melted and quenched between the faces by the learned potential PET-MAD, with every mass set to 25 u, under restraints that keep the channel whole, its back bonds free of anions, the anions apart and the film unpolarised. Then r²SCAN relaxed it for up to about eight steps at one k-point, with the channel's inner planes held, and lined up the two sides by the potentials at their atoms. The insulator's edges are medians over 6 cells of the glass alone, which PET-MAD quenched and r²SCAN relaxed. They are from PBE0 with 1/ε∞ of exact exchange, in one snapshot of PET-MAD's zero-point and 300 K vibrations. The channel's edges are HSE06's at r²SCAN's lattice, with the valence edge raised as spin–orbit coupling raises r²SCAN's. The code is our DFT code, but for the channel's lattice and spin–orbit shift and the glass's ε∞, which are VASP's.", "check_against_measurements": {"summary": "This method failed its check, against internal photoemission from one group on 12 channels and photoemission from seven groups on silicon. Between channels, a change in the insulator's conduction edge over the channel's valence edge was 0.68 eV off (root mean square), where 0.5 was allowed and predicting no change gives 0.70. A change of insulator was 0.69 eV off for electrons, against 0.64, and 0.87 for holes, against 0.92. Without silica, both were about twice as far off as predicting no change. Against internal photoemission, the conduction edges of insulators other than silica lay 0.5 eV too low on silicon, on average, and 0.5 eV too high on germanium. Barriers for holes were 0.7 eV too high on average, and Al₂O₃'s and HfO₂'s on silicon 0.9 to 2.3 eV too high. Nine of the alloy channels weren't compared, SiGe among them. The channel's gap, which the barrier for electrons subtracts, is unchecked, as are the density, the permittivity and the bonds.", "properties": {}}, "caveats": ["The potential feels no long-range field, and it sets where the ions near the interface end up, and so the interface's dipole. Melting eight pairs again in r²SCAN moved their mean barriers by up to 0.7 eV, and the standard errors leave that out.", "A stack has a gap if r²SCAN gives it over 0.3 eV at its one k-point. The others are averaged in, and the mean is unsound if they are the majority.", "By our own rule, a cell is partly crystallised if its cations' strongest Bragg peak is over half a perfect crystal's. Glassy ones have 0.15 to 0.4 of it, and some lie between.", "The hybrid's gaps of these glasses can miss those of real films by about 2 eV either way. Silica's is 9.9 eV against a measured 8.9 (Afanas'ev and Stesmans, 2000)."], "this_stack": {"electron_barrier_ev": 1.327, "hole_barrier_ev": 2.131, "r2scan_gap_at_one_k_point_ev": 2.591}, "mean_of_all_stacks": {"electron_barrier_ev": 1.154, "hole_barrier_ev": 2.304, "percent_with_a_gap": 100.0}, "partly_crystallised": false, "strongest_bragg_peak_of_the_cations": 0.364, "mean_atom_of_the_channel_faces": {"bonds_to_insulator_anions": 2.0, "bonds_to_insulator_cations": 0.0, "bonds_along_the_face": 0.0, "share_with_under_four_bonds": 0.0}, "largest_force_left_ev_angstrom": 0.379, "quench_ps": 13.8, "structure_from_learned_potential": {"lattice_angstrom": [[8.708, 4.354, 0.0], [-4.354, 8.708, 0.0], [0.0, 0.0, 30.748]], "sites_fractional": [["Si", 0.0201, 0.0023, 0.4319], ["Si", 0.3058, 0.1016, 0.4223], ["Si", 0.233, 0.4056, 0.4305], ["Si", 0.5149, 0.5051, 0.4207], ["Si", 0.3801, 0.7902, 0.4207], ["Si", 0.6552, 0.901, 0.4297], ["Si", 0.5864, 0.1983, 0.42], ["Si", 0.8659, 0.2993, 0.4255], ["Si", 0.8021, 0.6014, 0.4237], ["Si", 0.094, 0.6976, 0.4245], ["C", 0.2529, 0.255, 0.3905], ["C", 0.3459, 0.9482, 0.3879], ["C", 0.4477, 0.6484, 0.3866], ["C", 0.5494, 0.3513, 0.3863], ["C", 0.6405, 0.0452, 0.3886], ["C", 0.7456, 0.7587, 0.3933], ["C", 0.8463, 0.4506, 0.3881], ["C", 0.947, 0.1488, 0.3948], ["C", 0.0481, 0.853, 0.3916], ["C", 0.1517, 0.5446, 0.3924], ["Si", 0.0981, 0.2026, 0.3563], ["Si", 0.1955, 0.9001, 0.3537], ["Si", 0.2974, 0.5969, 0.3536], ["Si", 0.3985, 0.3014, 0.353], ["Si", 0.4958, 0.9974, 0.3526], ["Si", 0.5997, 0.7027, 0.354], ["Si", 0.6999, 0.4003, 0.3524], ["Si", 0.7985, 0.096, 0.3557], ["Si", 0.8971, 0.8044, 0.3561], ["Si", 0.0012, 0.4969, 0.3551], ["C", 0.15, 0.05, 0.3186], ["C", 0.45, 0.15, 0.3186], ["C", 0.35, 0.45, 0.3186], ["C", 0.65, 0.55, 0.3186], ["C", 0.55, 0.85, 0.3186], ["C", 0.85, 0.95, 0.3186], ["C", 0.75, 0.25, 0.3186], ["C", 0.05, 0.35, 0.3186], ["C", 0.95, 0.65, 0.3186], ["C", 0.25, 0.75, 0.3186], ["Si", 0.0, 0.0, 0.2832], ["Si", 0.3, 0.1, 0.2832], ["Si", 0.2, 0.4, 0.2832], ["Si", 0.5, 0.5, 0.2832], ["Si", 0.4, 0.8, 0.2832], ["Si", 0.7, 0.9, 0.2832], ["Si", 0.6, 0.2, 0.2832], ["Si", 0.9, 0.3, 0.2832], ["Si", 0.8, 0.6, 0.2832], ["Si", 0.1, 0.7, 0.2832], ["C", 0.25, 0.25, 0.2478], ["C", 0.35, 0.95, 0.2478], ["C", 0.45, 0.65, 0.2478], ["C", 0.55, 0.35, 0.2478], ["C", 0.65, 0.05, 0.2478], ["C", 0.75, 0.75, 0.2478], ["C", 0.85, 0.45, 0.2478], ["C", 0.95, 0.15, 0.2478], ["C", 0.05, 0.85, 0.2478], ["C", 0.15, 0.55, 0.2478], ["Si", 0.1, 0.2, 0.2124], ["Si", 0.2, 0.9, 0.2124], ["Si", 0.3, 0.6, 0.2124], ["Si", 0.4, 0.3, 0.2124], ["Si", 0.5, 1.0, 0.2124], ["Si", 0.6, 0.7, 0.2124], ["Si", 0.7, 0.4, 0.2124], ["Si", 0.8, 0.1, 0.2124], ["Si", 0.9, 0.8, 0.2124], ["Si", 1.0, 0.5, 0.2124], ["C", 0.15, 0.05, 0.177], ["C", 0.45, 0.15, 0.177], ["C", 0.35, 0.45, 0.177], ["C", 0.65, 0.55, 0.177], ["C", 0.55, 0.85, 0.177], ["C", 0.85, 0.95, 0.177], ["C", 0.75, 0.25, 0.177], ["C", 0.05, 0.35, 0.177], ["C", 0.95, 0.65, 0.177], ["C", 0.25, 0.75, 0.177], ["Si", 0.0, 0.0, 0.1416], ["Si", 0.3, 0.1, 0.1416], ["Si", 0.2, 0.4, 0.1416], ["Si", 0.5, 0.5, 0.1416], ["Si", 0.4, 0.8, 0.1416], ["Si", 0.7, 0.9, 0.1416], ["Si", 0.6, 0.2, 0.1416], ["Si", 0.9, 0.3, 0.1416], ["Si", 0.8, 0.6, 0.1416], ["Si", 0.1, 0.7, 0.1416], ["C", 0.25, 0.25, 0.1062], ["C", 0.35, 0.95, 0.1062], ["C", 0.45, 0.65, 0.1062], ["C", 0.55, 0.35, 0.1062], ["C", 0.65, 0.05, 0.1062], ["C", 0.75, 0.75, 0.1062], ["C", 0.85, 0.45, 0.1062], ["C", 0.95, 0.15, 0.1062], ["C", 0.05, 0.85, 0.1062], ["C", 0.15, 0.55, 0.1062], ["Si", 0.1015, 0.1963, 0.0726], ["Si", 0.1973, 0.8959, 0.0698], ["Si", 0.2998, 0.5982, 0.071], ["Si", 0.4002, 0.2996, 0.0722], ["Si", 0.5013, 0.0007, 0.0705], ["Si", 0.6034, 0.7039, 0.0694], ["Si", 0.6985, 0.4039, 0.0724], ["Si", 0.7993, 0.1001, 0.0709], ["Si", 0.9002, 0.7999, 0.0675], ["Si", 0.0008, 0.4995, 0.0712], ["C", 0.1492, 0.0489, 0.0357], ["C", 0.4484, 0.1523, 0.0368], ["C", 0.3524, 0.4471, 0.0369], ["C", 0.6518, 0.5515, 0.0352], ["C", 0.5558, 0.8549, 0.0322], ["C", 0.8513, 0.9537, 0.0307], ["C", 0.7461, 0.2549, 0.0389], ["C", 0.0536, 0.3452, 0.039], ["C", 0.9501, 0.6451, 0.0313], ["C", 0.2466, 0.7435, 0.0334], ["Si", 0.9997, 0.0289, 0.9978], ["Si", 0.3025, 0.0942, 0.002], ["Si", 0.2062, 0.3797, 0.0039], ["Si", 0.4981, 0.5053, 0.0019], ["Si", 0.4002, 0.7989, 0.0012], ["Si", 0.6943, 0.9364, 0.9933], ["Si", 0.594, 0.2195, 0.0036], ["Si", 0.8996, 0.3005, 0.0071], ["Si", 0.8022, 0.5732, 0.9974], ["Si", 0.1096, 0.6624, 0.9958], ["Ta", 0.1031, 0.7082, 0.6804], ["O", 0.5112, 0.9794, 0.679], ["O", 0.5592, 0.3141, 0.7844], ["O", 0.7787, 0.052, 0.65], ["O", 0.2529, 0.2386, 0.9772], ["Ta", 0.0279, 0.3296, 0.5206], ["O", 0.6479, 0.5686, 0.5349], ["O", 0.3166, 0.9004, 0.6073], ["Ta", 0.5801, 0.3985, 0.7228], ["Ta", 0.3084, 0.8435, 0.5488], ["O", 0.7744, 0.0452, 0.55], ["O", 0.0396, 0.8849, 0.6696], ["Ta", 0.9492, 0.9693, 0.5425], ["O", 0.5156, 0.2458, 0.6887], ["O", 0.5154, 0.8236, 0.449], ["O", 0.5477, 0.3612, 0.9769], ["O", 0.6846, 0.3005, 0.6202], ["O", 0.9478, 0.6493, 0.4493], ["O", 0.1711, 0.0557, 0.4499], ["O", 0.1254, 0.8575, 0.5386], ["Ta", 0.688, 0.7069, 0.5752], ["O", 0.0626, 0.9826, 0.9511], ["O", 0.7326, 0.8758, 0.9462], ["O", 0.9232, 0.8078, 0.8798], ["Ta", 0.0938, 0.868, 0.9036], ["Ta", 0.9785, 0.0831, 0.659], ["O", 0.9381, 0.2888, 0.6505], ["O", 0.7709, 0.5392, 0.6053], ["O", 0.6543, 0.5493, 0.764], ["O", 0.0059, 0.0353, 0.6001], ["O", 0.1608, 0.5184, 0.7089], ["O", 0.1734, 0.3627, 0.4772], ["O", 0.9378, 0.1708, 0.9777], ["O", 0.1515, 0.4103, 0.5641], ["O", 0.1616, 0.5131, 0.9761], ["Ta", 0.23, 0.3304, 0.7052], ["O", 0.2804, 0.228, 0.7637], ["O", 0.3924, 0.9884, 0.5175], ["Ta", 0.7508, 0.7369, 0.8996], ["Ta", 0.0653, 0.548, 0.7673], ["O", 0.272, 0.7909, 0.8892], ["O", 0.2184, 0.5165, 0.803], ["Ta", 0.8202, 0.4433, 0.6581], ["O", 0.6762, 0.985, 0.4753], ["O", 0.5913, 0.2416, 0.528], ["O", 0.3551, 0.9716, 0.8103], ["Ta", 0.6599, 0.3873, 0.5625], ["O", 0.5318, 0.076, 0.5936], ["O", 0.8611, 0.4297, 0.9775], ["O", 0.1495, 0.1655, 0.6837], ["O", 0.3377, 0.654, 0.5556], ["O", 0.7774, 0.3329, 0.719], ["O", 0.9019, 0.0818, 0.7217], ["O", 0.448, 0.1519, 0.4478], ["O", 0.389, 0.4424, 0.7374], ["Ta", 0.6076, 0.1308, 0.645], ["O", 0.9026, 0.5298, 0.7972], ["O", 0.4373, 0.0398, 0.8962], ["O", 0.6567, 0.5494, 0.4471], ["O", 0.2884, 0.3846, 0.6492], ["O", 0.5658, 0.7283, 0.628], ["Ta", 0.2225, 0.1173, 0.8159], ["Ta", 0.3819, 0.3939, 0.8036], ["O", 0.0425, 0.1466, 0.5264], ["O", 0.5738, 0.843, 0.5505], ["O", 0.2409, 0.7465, 0.45], ["Ta", 0.5867, 0.0416, 0.5286], ["O", 0.8535, 0.3592, 0.5479], ["O", 0.7469, 0.5749, 0.8649], ["O", 0.9333, 0.5898, 0.675], ["Ta", 0.4267, 0.8347, 0.653], ["Ta", 0.2897, 0.496, 0.5953], ["O", 0.3003, 0.2686, 0.8452], ["O", 0.3037, 0.7623, 0.6924], ["O", 0.1423, 0.0165, 0.8654], ["O", 0.065, 0.7251, 0.7448], ["O", 0.04, 0.1322, 0.7966], ["O", 0.3825, 0.4624, 0.4493], ["O", 0.1866, 0.634, 0.628], ["O", 0.5939, 0.8067, 0.87], ["O", 0.0772, 0.7321, 0.9499], ["O", 0.6387, 0.5105, 0.6777], ["O", 0.6396, 0.0867, 0.9759], ["O", 0.9294, 0.3662, 0.4679], ["O", 0.8534, 0.7941, 0.5626], ["O", 0.5036, 0.4938, 0.8374], ["O", 0.7485, 0.6299, 0.9512], ["Ta", 0.4189, 0.8951, 0.8646], ["O", 0.7207, 0.2456, 0.4467], ["O", 0.9434, 0.9545, 0.4762], ["Ta", 0.9061, 0.224, 0.7608], ["O", 0.4686, 0.4301, 0.5837], ["O", 0.3482, 0.9461, 0.9775], ["O", 0.7989, 0.2864, 0.8091], ["O", 0.4495, 0.6514, 0.9763], ["Ta", 0.7034, 0.4634, 0.8146], ["O", 0.0461, 0.3487, 0.7445]]}, "structure_after_r2scan": {"lattice_angstrom": [[8.708, 4.354, 0.0], [-4.354, 8.708, 0.0], [0.0, 0.0, 30.748]], "sites_fractional": [["Si", 0.0262, 0.0038, 0.4322], ["Si", 0.3094, 0.104, 0.421], ["Si", 0.2362, 0.409, 0.4275], ["Si", 0.5171, 0.5061, 0.4202], ["Si", 0.3835, 0.7928, 0.4208], ["Si", 0.6593, 0.9036, 0.4297], ["Si", 0.5874, 0.2003, 0.4186], ["Si", 0.8689, 0.2972, 0.4265], ["Si", 0.8037, 0.602, 0.4237], ["Si", 0.097, 0.6979, 0.4239], ["C", 0.2545, 0.2563, 0.3895], ["C", 0.3478, 0.9491, 0.3876], ["C", 0.45, 0.6506, 0.3868], ["C", 0.5507, 0.3532, 0.3856], ["C", 0.6423, 0.0456, 0.3885], ["C", 0.7472, 0.7599, 0.3937], ["C", 0.8493, 0.4497, 0.3892], ["C", 0.9488, 0.1483, 0.3952], ["C", 0.0494, 0.8539, 0.3919], ["C", 0.1536, 0.5465, 0.3913], ["Si", 0.099, 0.2024, 0.3562], ["Si", 0.1968, 0.9007, 0.3538], ["Si", 0.2998, 0.5984, 0.3533], ["Si", 0.4001, 0.3024, 0.3525], ["Si", 0.4973, 0.9975, 0.3525], ["Si", 0.601, 0.7038, 0.3541], ["Si", 0.7021, 0.4006, 0.3526], ["Si", 0.7998, 0.0964, 0.3558], ["Si", 0.8983, 0.8049, 0.3562], ["Si", 0.002, 0.4973, 0.355], ["C", 0.15, 0.05, 0.3186], ["C", 0.45, 0.15, 0.3186], ["C", 0.35, 0.45, 0.3186], ["C", 0.65, 0.55, 0.3186], ["C", 0.55, 0.85, 0.3186], ["C", 0.85, 0.95, 0.3186], ["C", 0.75, 0.25, 0.3186], ["C", 0.05, 0.35, 0.3186], ["C", 0.95, 0.65, 0.3186], ["C", 0.25, 0.75, 0.3186], ["Si", 0.0, 0.0, 0.2832], ["Si", 0.3, 0.1, 0.2832], ["Si", 0.2, 0.4, 0.2832], ["Si", 0.5, 0.5, 0.2832], ["Si", 0.4, 0.8, 0.2832], ["Si", 0.7, 0.9, 0.2832], ["Si", 0.6, 0.2, 0.2832], ["Si", 0.9, 0.3, 0.2832], ["Si", 0.8, 0.6, 0.2832], ["Si", 0.1, 0.7, 0.2832], ["C", 0.25, 0.25, 0.2478], ["C", 0.35, 0.95, 0.2478], ["C", 0.45, 0.65, 0.2478], ["C", 0.55, 0.35, 0.2478], ["C", 0.65, 0.05, 0.2478], ["C", 0.75, 0.75, 0.2478], ["C", 0.85, 0.45, 0.2478], ["C", 0.95, 0.15, 0.2478], ["C", 0.05, 0.85, 0.2478], ["C", 0.15, 0.55, 0.2478], ["Si", 0.1, 0.2, 0.2124], ["Si", 0.2, 0.9, 0.2124], ["Si", 0.3, 0.6, 0.2124], ["Si", 0.4, 0.3, 0.2124], ["Si", 0.5, 1.0, 0.2124], ["Si", 0.6, 0.7, 0.2124], ["Si", 0.7, 0.4, 0.2124], ["Si", 0.8, 0.1, 0.2124], ["Si", 0.9, 0.8, 0.2124], ["Si", 1.0, 0.5, 0.2124], ["C", 0.15, 0.05, 0.177], ["C", 0.45, 0.15, 0.177], ["C", 0.35, 0.45, 0.177], ["C", 0.65, 0.55, 0.177], ["C", 0.55, 0.85, 0.177], ["C", 0.85, 0.95, 0.177], ["C", 0.75, 0.25, 0.177], ["C", 0.05, 0.35, 0.177], ["C", 0.95, 0.65, 0.177], ["C", 0.25, 0.75, 0.177], ["Si", 0.0, 0.0, 0.1416], ["Si", 0.3, 0.1, 0.1416], ["Si", 0.2, 0.4, 0.1416], ["Si", 0.5, 0.5, 0.1416], ["Si", 0.4, 0.8, 0.1416], ["Si", 0.7, 0.9, 0.1416], ["Si", 0.6, 0.2, 0.1416], ["Si", 0.9, 0.3, 0.1416], ["Si", 0.8, 0.6, 0.1416], ["Si", 0.1, 0.7, 0.1416], ["C", 0.25, 0.25, 0.1062], ["C", 0.35, 0.95, 0.1062], ["C", 0.45, 0.65, 0.1062], ["C", 0.55, 0.35, 0.1062], ["C", 0.65, 0.05, 0.1062], ["C", 0.75, 0.75, 0.1062], ["C", 0.85, 0.45, 0.1062], ["C", 0.95, 0.15, 0.1062], ["C", 0.05, 0.85, 0.1062], ["C", 0.15, 0.55, 0.1062], ["Si", 0.1016, 0.1962, 0.0725], ["Si", 0.1974, 0.8959, 0.0698], ["Si", 0.2997, 0.5978, 0.0707], ["Si", 0.4005, 0.2991, 0.0719], ["Si", 0.5017, 0.0002, 0.0702], ["Si", 0.6034, 0.703, 0.0694], ["Si", 0.6989, 0.4023, 0.0723], ["Si", 0.7995, 0.0995, 0.0707], ["Si", 0.9001, 0.7991, 0.0677], ["Si", 0.0007, 0.498, 0.0712], ["C", 0.1497, 0.0487, 0.0358], ["C", 0.4491, 0.1517, 0.0365], ["C", 0.3523, 0.4465, 0.0367], ["C", 0.6512, 0.5498, 0.0353], ["C", 0.5563, 0.8538, 0.032], ["C", 0.8519, 0.9523, 0.0306], ["C", 0.7467, 0.2536, 0.0385], ["C", 0.0538, 0.3443, 0.0387], ["C", 0.9487, 0.6432, 0.0321], ["C", 0.2456, 0.7434, 0.0331], ["Si", 0.0009, 0.0274, 0.9982], ["Si", 0.3023, 0.0941, 0.0021], ["Si", 0.2063, 0.3794, 0.0037], ["Si", 0.4984, 0.5036, 0.0017], ["Si", 0.4002, 0.7979, 0.0012], ["Si", 0.6959, 0.9343, 0.9931], ["Si", 0.5949, 0.2174, 0.0032], ["Si", 0.9006, 0.2986, 0.0067], ["Si", 0.8019, 0.5704, 0.9983], ["Si", 0.1068, 0.6601, 0.9968], ["Ta", 0.1476, 0.7195, 0.6832], ["O", 0.5478, 0.0034, 0.6848], ["O", 0.599, 0.3, 0.7846], ["O", 0.8146, 0.0744, 0.6564], ["O", 0.2529, 0.2383, 0.977], ["Ta", 0.0483, 0.3401, 0.5211], ["O", 0.6897, 0.5871, 0.5379], ["O", 0.3561, 0.9206, 0.6118], ["Ta", 0.6187, 0.4155, 0.7293], ["Ta", 0.3516, 0.868, 0.5529], ["O", 0.8111, 0.0584, 0.5503], ["O", 0.0773, 0.8944, 0.6741], ["Ta", 0.9874, 0.9798, 0.5445], ["O", 0.5173, 0.2757, 0.6895], ["O", 0.5169, 0.8329, 0.4496], ["O", 0.548, 0.3594, 0.9767], ["O", 0.7162, 0.3224, 0.6255], ["O", 0.9512, 0.6479, 0.4489], ["O", 0.177, 0.0597, 0.4493], ["O", 0.168, 0.8803, 0.5416], ["Ta", 0.7243, 0.7239, 0.5792], ["O", 0.0658, 0.9778, 0.952], ["O", 0.7376, 0.8728, 0.9456], ["O", 0.9266, 0.8122, 0.8788], ["Ta", 0.096, 0.8593, 0.9057], ["Ta", 0.0209, 0.1002, 0.6624], ["O", 0.9777, 0.301, 0.6526], ["O", 0.7997, 0.5592, 0.6109], ["O", 0.6898, 0.5424, 0.7749], ["O", 0.0358, 0.0435, 0.6037], ["O", 0.2244, 0.5237, 0.7053], ["O", 0.1727, 0.3732, 0.474], ["O", 0.9395, 0.1687, 0.9775], ["O", 0.1813, 0.44, 0.5588], ["O", 0.1619, 0.5134, 0.9761], ["Ta", 0.3014, 0.3281, 0.6969], ["O", 0.3408, 0.2016, 0.7732], ["O", 0.4285, 0.0156, 0.522], ["Ta", 0.7621, 0.73, 0.9012], ["Ta", 0.141, 0.5308, 0.764], ["O", 0.2693, 0.7676, 0.8925], ["O", 0.2709, 0.499, 0.8084], ["Ta", 0.8572, 0.4553, 0.6625], ["O", 0.6934, 0.9845, 0.4759], ["O", 0.628, 0.2573, 0.5326], ["O", 0.36, 0.9335, 0.8118], ["Ta", 0.6914, 0.4066, 0.5668], ["O", 0.5785, 0.0907, 0.5988], ["O", 0.8618, 0.4285, 0.9774], ["O", 0.2099, 0.1667, 0.6789], ["O", 0.3747, 0.6765, 0.5525], ["O", 0.8083, 0.3378, 0.7195], ["O", 0.9642, 0.1166, 0.7249], ["O", 0.4503, 0.1544, 0.4464], ["O", 0.4259, 0.4414, 0.7445], ["Ta", 0.6427, 0.1498, 0.6503], ["O", 0.9695, 0.47, 0.7835], ["O", 0.4459, 0.0068, 0.8939], ["O", 0.6578, 0.5507, 0.4472], ["O", 0.3118, 0.3931, 0.6409], ["O", 0.6029, 0.7499, 0.6322], ["Ta", 0.2544, 0.1008, 0.8226], ["Ta", 0.417, 0.3579, 0.8079], ["O", 0.0759, 0.1589, 0.5304], ["O", 0.6053, 0.8611, 0.5546], ["O", 0.2434, 0.7469, 0.4487], ["Ta", 0.6263, 0.0564, 0.5301], ["O", 0.8848, 0.3795, 0.5534], ["O", 0.7966, 0.5624, 0.8662], ["O", 0.9813, 0.5948, 0.677], ["Ta", 0.4665, 0.8572, 0.6577], ["Ta", 0.3185, 0.5217, 0.5911], ["O", 0.3356, 0.2457, 0.8532], ["O", 0.3435, 0.779, 0.6956], ["O", 0.1532, 0.0039, 0.868], ["O", 0.1178, 0.7149, 0.7471], ["O", 0.0807, 0.1557, 0.8025], ["O", 0.3843, 0.4624, 0.448], ["O", 0.2301, 0.6549, 0.6278], ["O", 0.5993, 0.7672, 0.8702], ["O", 0.0602, 0.7258, 0.9511], ["O", 0.6814, 0.5328, 0.6859], ["O", 0.6402, 0.084, 0.9754], ["O", 0.9282, 0.347, 0.4721], ["O", 0.8898, 0.8087, 0.5664], ["O", 0.5458, 0.4389, 0.8489], ["O", 0.7432, 0.6246, 0.9518], ["Ta", 0.422, 0.8565, 0.8655], ["O", 0.7201, 0.2459, 0.4459], ["O", 0.9643, 0.959, 0.4798], ["Ta", 0.9619, 0.2585, 0.7658], ["O", 0.5028, 0.4571, 0.5846], ["O", 0.3481, 0.9455, 0.9776], ["O", 0.8346, 0.2761, 0.8149], ["O", 0.4495, 0.6503, 0.9765], ["Ta", 0.727, 0.4384, 0.8242], ["O", 0.1328, 0.3358, 0.74]]}, "definitions": "The barrier for holes is the channel's valence edge less the insulator's, and that for electrons is the insulator's conduction edge less the channel's. By our own rule, the glass's valence edge passes over one filled level for every 20 anions, which in oxides usually puts it 0.2 to 0.7 eV under the highest, and with nitrogen can put it further. Its conduction edge passes over up to as many empty levels that are spread over fewer than ten atoms.", "run_times": ["r²SCAN and HSE06 on the channel's crystal in our DFT code (8 atoms): 9 s on 16 vCPUs (AMD EPYC).", "melt, quench and vibrations of the glass with PET-MAD, 6 runs (98 atoms): 900 to 1,981 s each on 4 vCPUs (AMD EPYC, Intel Xeon).", "r²SCAN relaxation of the glass in our DFT code, 6 runs (98 atoms): 135 to 507 s each on 16 vCPUs (AMD EPYC, Intel Xeon).", "levels of the glass in our DFT code, once with HSE06 and twice with dielectric-dependent PBE0, 6 runs (98 atoms): 205 to 414 s each on 16 vCPUs (AMD EPYC).", "melt and quench of the insulator on the channel with PET-MAD, 10 runs (227 atoms): 835 to 3,066 s each on 16 vCPUs (AMD EPYC, Intel Xeon).", "r²SCAN relaxation of the stack in our DFT code, 10 runs (227 atoms): 102 to 287 s each on 16 vCPUs (Intel Xeon)."]}